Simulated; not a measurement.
{"material": "amorphous Hf₀.₉Sc₀.₁O₁.₉₅ on InSb", "family": "amorphous insulators on silicon, germanium and other cubic channels", "design": {"channel": "InSb", "host": "Hf", "guest": "Sc", "share": 0.1, "nitrogen": 0}, "what": "one periodic stack of amorphous Hf₀.₉Sc₀.₁O₁.₉₅ and InSb(001), with two interfaces", "formula": "Hf54In48Sc6O129Sb40", "method": "A stack is periodic, with two abrupt interfaces on InSb(001), and has no native oxide, interlayer, hydrogen or fixed charge. Both of the channel's faces end in In. The insulator has just enough extra anions to take the electrons of the faces' cut bonds. The insulator was melted and quenched between the faces by the learned potential PET-MAD, with every mass set to 25 u, under restraints that keep the channel whole, its back bonds free of anions, the anions apart and the film unpolarised. Then r²SCAN relaxed it for up to about eight steps at one k-point, with the channel's inner planes held, and lined up the two sides by the potentials at their atoms. The insulator's edges are medians over 6 cells of the glass alone, which PET-MAD quenched and r²SCAN relaxed. They are from PBE0 with 1/ε∞ of exact exchange, in one snapshot of PET-MAD's zero-point and 300 K vibrations. The channel's edges are HSE06's at r²SCAN's lattice, with the valence edge raised as spin–orbit coupling raises r²SCAN's. The code is our DFT code, but for the channel's lattice and spin–orbit shift and the glass's ε∞, which are VASP's.", "check_against_measurements": {"summary": "This method failed its check, against internal photoemission from one group on 12 channels and photoemission from seven groups on silicon. Between channels, a change in the insulator's conduction edge over the channel's valence edge was 0.68 eV off (root mean square), where 0.5 was allowed and predicting no change gives 0.70. A change of insulator was 0.69 eV off for electrons, against 0.64, and 0.87 for holes, against 0.92. Without silica, both were about twice as far off as predicting no change. Against internal photoemission, the conduction edges of insulators other than silica lay 0.5 eV too low on silicon, on average, and 0.5 eV too high on germanium. Barriers for holes were 0.7 eV too high on average, and Al₂O₃'s and HfO₂'s on silicon 0.9 to 2.3 eV too high. Nine of the alloy channels weren't compared, SiGe among them. The channel's gap, which the barrier for electrons subtracts, is unchecked, as are the density, the permittivity and the bonds.", "properties": {}}, "caveats": ["The potential feels no long-range field, and it sets where the ions near the interface end up, and so the interface's dipole. Melting eight pairs again in r²SCAN moved their mean barriers by up to 0.7 eV, and the standard errors leave that out.", "A stack has a gap if r²SCAN gives it over 0.3 eV at its one k-point. The others are averaged in, and the mean is unsound if they are the majority.", "By our own rule, a cell is partly crystallised if its cations' strongest Bragg peak is over half a perfect crystal's. Glassy ones have 0.15 to 0.4 of it, and some lie between.", "The hybrid's gaps of these glasses can miss those of real films by about 2 eV either way. Silica's is 9.9 eV against a measured 8.9 (Afanas'ev and Stesmans, 2000)."], "caution": "Some of these results are doubtful; see the notes after them.", "this_stack": {"electron_barrier_ev": 3.279, "hole_barrier_ev": 2.766, "r2scan_gap_at_one_k_point_ev": 0.86}, "mean_of_all_stacks": {"electron_barrier_ev": 3.158, "hole_barrier_ev": 2.886, "percent_with_a_gap": 100.0}, "partly_crystallised": false, "strongest_bragg_peak_of_the_cations": 0.293, "mean_atom_of_the_channel_faces": {"bonds_to_insulator_anions": 2.125, "bonds_to_insulator_cations": 0.125, "bonds_along_the_face": 0.0, "share_with_under_four_bonds": 0.062}, "largest_force_left_ev_angstrom": 0.114, "quench_ps": 14.1, "structure_from_learned_potential": {"lattice_angstrom": [[13.113, 0.0, 0.0], [0.0, 13.113, 0.0], [0.0, 0.0, 33.296]], "sites_fractional": [["In", 0.9734, 0.0015, 0.4979], ["In", 0.2477, 0.2418, 0.4813], ["In", 0.0326, 0.5084, 0.5004], ["In", 0.2463, 0.7545, 0.5102], ["In", 0.5409, 0.0028, 0.4864], ["In", 0.7466, 0.2087, 0.5117], ["In", 0.5263, 0.5465, 0.4872], ["In", 0.755, 0.728, 0.487], ["Sb", 0.1276, 0.3825, 0.4399], ["Sb", 0.3878, 0.1154, 0.443], ["Sb", 0.1264, 0.8803, 0.4515], ["Sb", 0.3606, 0.6349, 0.4448], ["Sb", 0.6354, 0.3723, 0.4557], ["Sb", 0.869, 0.1353, 0.4463], ["Sb", 0.6454, 0.8695, 0.4371], ["Sb", 0.8898, 0.6072, 0.4433], ["In", 0.9992, 0.2525, 0.3936], ["In", 0.2466, 0.9917, 0.3958], ["In", 0.0067, 0.7559, 0.3976], ["In", 0.2573, 0.5071, 0.392], ["In", 0.5094, 0.2606, 0.3975], ["In", 0.7573, 0.0087, 0.3918], ["In", 0.4954, 0.748, 0.3949], ["In", 0.7464, 0.4925, 0.3963], ["Sb", 0.125, 0.125, 0.3446], ["Sb", 0.375, 0.375, 0.3446], ["Sb", 0.125, 0.625, 0.3446], ["Sb", 0.375, 0.875, 0.3446], ["Sb", 0.625, 0.125, 0.3446], ["Sb", 0.875, 0.375, 0.3446], ["Sb", 0.625, 0.625, 0.3446], ["Sb", 0.875, 0.875, 0.3446], ["In", 0.0, 0.0, 0.2954], ["In", 0.25, 0.25, 0.2954], ["In", 0.0, 0.5, 0.2954], ["In", 0.25, 0.75, 0.2954], ["In", 0.5, 0.0, 0.2954], ["In", 0.75, 0.25, 0.2954], ["In", 0.5, 0.5, 0.2954], ["In", 0.75, 0.75, 0.2954], ["Sb", 0.125, 0.375, 0.2461], ["Sb", 0.375, 0.125, 0.2461], ["Sb", 0.125, 0.875, 0.2461], ["Sb", 0.375, 0.625, 0.2461], ["Sb", 0.625, 0.375, 0.2461], ["Sb", 0.875, 0.125, 0.2461], ["Sb", 0.625, 0.875, 0.2461], ["Sb", 0.875, 0.625, 0.2461], ["In", 0.0, 0.25, 0.1969], ["In", 0.25, 0.0, 0.1969], ["In", 0.0, 0.75, 0.1969], ["In", 0.25, 0.5, 0.1969], ["In", 0.5, 0.25, 0.1969], ["In", 0.75, 0.0, 0.1969], ["In", 0.5, 0.75, 0.1969], ["In", 0.75, 0.5, 0.1969], ["Sb", 0.125, 0.125, 0.1477], ["Sb", 0.375, 0.375, 0.1477], ["Sb", 0.125, 0.625, 0.1477], ["Sb", 0.375, 0.875, 0.1477], ["Sb", 0.625, 0.125, 0.1477], ["Sb", 0.875, 0.375, 0.1477], ["Sb", 0.625, 0.625, 0.1477], ["Sb", 0.875, 0.875, 0.1477], ["In", 0.9984, 0.0033, 0.0987], ["In", 0.2517, 0.2524, 0.0957], ["In", 0.9949, 0.5054, 0.0997], ["In", 0.2498, 0.7511, 0.0993], ["In", 0.4982, 0.0013, 0.0994], ["In", 0.752, 0.2481, 0.0979], ["In", 0.4959, 0.4975, 0.0964], ["In", 0.7502, 0.7515, 0.0985], ["Sb", 0.1298, 0.4026, 0.0497], ["Sb", 0.3798, 0.1187, 0.0471], ["Sb", 0.1346, 0.8854, 0.0516], ["Sb", 0.3724, 0.6341, 0.0481], ["Sb", 0.6212, 0.3645, 0.0474], ["Sb", 0.8827, 0.1307, 0.0477], ["Sb", 0.628, 0.8802, 0.0515], ["Sb", 0.8874, 0.6419, 0.0483], ["In", 0.0222, 0.2632, 0.0014], ["In", 0.2732, 0.9764, 0.9952], ["In", 0.0141, 0.7753, 0.9976], ["In", 0.2075, 0.5769, 0.9987], ["In", 0.55, 0.1916, 0.9999], ["In", 0.7729, 0.9794, 0.0015], ["In", 0.4961, 0.7663, 0.0021], ["In", 0.7211, 0.5361, 0.0164], ["Hf", 0.6115, 0.6211, 0.9358], ["O", 0.1694, 0.0307, 0.9503], ["O", 0.0723, 0.8811, 0.9088], ["O", 0.4787, 0.5639, 0.7411], ["O", 0.3683, 0.6304, 0.6365], ["Sc", 0.5394, 0.4837, 0.6782], ["Hf", 0.453, 0.9128, 0.7164], ["O", 0.9584, 0.728, 0.6787], ["O", 0.5738, 0.1604, 0.7987], ["O", 0.521, 0.9409, 0.5445], ["Hf", 0.1526, 0.8792, 0.6117], ["O", 0.0739, 0.3383, 0.7615], ["O", 0.3507, 0.0051, 0.6895], ["O", 0.0772, 0.0825, 0.8851], ["O", 0.183, 0.2487, 0.5345], ["Hf", 0.0229, 0.6642, 0.7908], ["O", 0.8639, 0.551, 0.6899], ["O", 0.5085, 0.982, 0.9267], ["Sc", 0.5107, 0.7536, 0.5392], ["O", 0.4648, 0.6042, 0.5431], ["O", 0.3749, 0.8638, 0.9759], ["Hf", 0.1189, 0.7298, 0.902], ["O", 0.2285, 0.4913, 0.6136], ["Hf", 0.3672, 0.9204, 0.5654], ["O", 0.4882, 0.8374, 0.8618], ["O", 0.9991, 0.4903, 0.9423], ["O", 0.7008, 0.916, 0.7916], ["O", 0.8901, 0.1406, 0.7344], ["Hf", 0.4249, 0.1204, 0.7863], ["O", 0.7583, 0.2475, 0.5702], ["O", 0.9389, 0.3073, 0.6957], ["O", 0.3658, 0.2683, 0.7861], ["O", 0.6919, 0.1239, 0.7098], ["Hf", 0.5558, 0.2035, 0.6885], ["Hf", 0.194, 0.9641, 0.887], ["O", 0.8802, 0.8708, 0.5971], ["O", 0.2856, 0.2071, 0.9007], ["O", 0.2949, 0.4639, 0.7957], ["O", 0.9963, 0.1533, 0.7991], ["O", 0.7298, 0.9021, 0.9444], ["Hf", 0.0667, 0.2294, 0.6682], ["O", 0.6679, 0.4873, 0.7231], ["O", 0.2534, 0.4866, 0.951], ["O", 0.2572, 0.8089, 0.9003], ["Hf", 0.8141, 0.8008, 0.7895], ["Hf", 0.8221, 0.0065, 0.8412], ["O", 0.5773, 0.6297, 0.6611], ["Hf", 0.7508, 0.6077, 0.846], ["O", 0.6223, 0.5539, 0.8773], ["Hf", 0.6741, 0.3385, 0.6027], ["O", 0.4962, 0.4805, 0.614], ["Hf", 0.8069, 0.7048, 0.6814], ["O", 0.4976, 0.9684, 0.7842], ["Hf", 0.264, 0.5441, 0.6699], ["Hf", 0.9423, 0.7648, 0.5567], ["O", 0.2826, 0.0961, 0.7582], ["O", 0.1524, 0.8921, 0.6762], ["Hf", 0.9871, 0.0328, 0.7576], ["O", 0.905, 0.9461, 0.7948], ["O", 0.1063, 0.3065, 0.6231], ["O", 0.1504, 0.5828, 0.8889], ["Sc", 0.6251, 0.6309, 0.7598], ["O", 0.5363, 0.3283, 0.7335], ["O", 0.851, 0.5188, 0.8739], ["Hf", 0.1235, 0.4296, 0.9174], ["O", 0.504, 0.5143, 0.9426], ["O", 0.4225, 0.0673, 0.5857], ["O", 0.1157, 0.5438, 0.8079], ["Hf", 0.2002, 0.2314, 0.7653], ["O", 0.682, 0.0048, 0.8639], ["Hf", 0.6505, 0.5795, 0.6059], ["Hf", 0.003, 0.0087, 0.9354], ["O", 0.7516, 0.6926, 0.9044], ["O", 0.909, 0.3253, 0.8174], ["O", 0.5642, 0.3337, 0.6545], ["O", 0.5899, 0.1038, 0.6416], ["O", 0.5848, 0.1564, 0.8948], ["O", 0.5138, 0.745, 0.7728], ["O", 0.7724, 0.6619, 0.6247], ["O", 0.4027, 0.1488, 0.8456], ["Sc", 0.7338, 0.8108, 0.5987], ["O", 0.7394, 0.8345, 0.6616], ["Hf", 0.3952, 0.4107, 0.7504], ["O", 0.129, 0.6931, 0.9657], ["Hf", 0.5749, 0.0706, 0.5793], ["O", 0.9269, 0.8967, 0.9704], ["O", 0.6096, 0.9386, 0.7201], ["O", 0.2197, 0.8714, 0.5549], ["O", 0.3531, 0.4016, 0.5679], ["O", 0.4191, 0.2078, 0.6628], ["O", 0.1212, 0.9424, 0.755], ["Hf", 0.2076, 0.0198, 0.7107], ["Hf", 0.8309, 0.1676, 0.6799], ["Hf", 0.3279, 0.1074, 0.6342], ["O", 0.6688, 0.0967, 0.9763], ["O", 0.4429, 0.1962, 0.9562], ["O", 0.5171, 0.8918, 0.6583], ["Hf", 0.2512, 0.565, 0.8388], ["O", 0.7998, 0.0422, 0.6478], ["O", 0.6197, 0.6481, 0.996], ["O", 0.5453, 0.2551, 0.584], ["Hf", 0.3639, 0.552, 0.5818], ["O", 0.6626, 0.952, 0.5999], ["O", 0.5121, 0.7433, 0.9382], ["Hf", 0.4116, 0.8535, 0.9138], ["Hf", 0.8795, 0.5718, 0.9256], ["O", 0.1916, 0.1236, 0.6641], ["O", 0.7422, 0.7149, 0.7376], ["O", 0.3888, 0.4428, 0.6864], ["O", 0.9989, 0.5378, 0.6216], ["O", 0.7603, 0.2885, 0.6563], ["Hf", 0.6618, 0.9714, 0.6629], ["O", 0.4129, 0.7973, 0.592], ["O", 0.1067, 0.7442, 0.8368], ["O", 0.3296, 0.8512, 0.7553], ["Hf", 0.9139, 0.0202, 0.6033], ["Hf", 0.9706, 0.2231, 0.8517], ["Hf", 0.0419, 0.8278, 0.7127], ["Hf", 0.3129, 0.2853, 0.8486], ["O", 0.4194, 0.7624, 0.6991], ["O", 0.2989, 0.6918, 0.8049], ["O", 0.2826, 0.9635, 0.6158], ["O", 0.3787, 0.575, 0.8745], ["O", 0.2502, 0.4147, 0.876], ["O", 0.1121, 0.4599, 0.5511], ["O", 0.3361, 0.9944, 0.9045], ["O", 0.9397, 0.7733, 0.7571], ["Hf", 0.1524, 0.4732, 0.7534], ["O", 0.699, 0.4693, 0.6456], ["O", 0.7845, 0.337, 0.7461], ["O", 0.4983, 0.108, 0.7311], ["O", 0.7574, 0.1062, 0.7994], ["Hf", 0.4297, 0.1225, 0.906], ["Sc", 0.6752, 0.1797, 0.8443], ["O", 0.0698, 0.7546, 0.5947], ["O", 0.1846, 0.2417, 0.8235], ["Hf", 0.4814, 0.7443, 0.6424], ["O", 0.0586, 0.9862, 0.6034], ["O", 0.751, 0.5339, 0.9545], ["Hf", 0.6439, 0.0512, 0.7628], ["O", 0.217, 0.9461, 0.8304], ["O", 0.1332, 0.4685, 0.6907], ["O", 0.6782, 0.7251, 0.8143], ["Hf", 0.3774, 0.4729, 0.9155], ["Hf", 0.6467, 0.0259, 0.9217], ["O", 0.0608, 0.3034, 0.8899], ["O", 0.6075, 0.6828, 0.5005], ["O", 0.6631, 0.3333, 0.833], ["O", 0.9545, 0.8499, 0.5113], ["O", 0.8244, 0.8434, 0.8521], ["O", 0.0026, 0.1493, 0.9585], ["Hf", 0.1989, 0.3465, 0.5782], ["O", 0.8839, 0.9818, 0.8995], ["O", 0.6817, 0.5223, 0.8007], ["O", 0.9016, 0.0648, 0.5483], ["Hf", 0.84, 0.828, 0.9112], ["O", 0.5037, 0.4292, 0.7984], ["O", 0.1013, 0.1435, 0.7284], ["O", 0.2478, 0.6381, 0.5561], ["Hf", 0.7903, 0.4207, 0.6908], ["O", 0.4459, 0.3605, 0.8801], ["O", 0.9519, 0.7143, 0.9206], ["O", 0.0123, 0.6314, 0.5398], ["O", 0.3029, 0.2422, 0.6061], ["O", 0.8766, 0.6661, 0.8153], ["Hf", 0.9324, 0.2765, 0.7619], ["O", 0.0258, 0.5662, 0.7424], ["O", 0.1273, 0.745, 0.7548], ["O", 0.5954, 0.7274, 0.5927], ["Hf", 0.1111, 0.5951, 0.5887], ["Hf", 0.3781, 0.6851, 0.7503], ["O", 0.3895, 0.8263, 0.5138], ["O", 0.2716, 0.5794, 0.7307], ["Hf", 0.5596, 0.4311, 0.8519], ["Sc", 0.1442, 0.1912, 0.9239], ["O", 0.1515, 0.6476, 0.6556], ["O", 0.9612, 0.1434, 0.6451], ["O", 0.2542, 0.3506, 0.7343], ["Hf", 0.6484, 0.3847, 0.7703], ["O", 0.626, 0.1073, 0.5232], ["O", 0.7909, 0.7367, 0.5482], ["Hf", 0.2125, 0.8283, 0.794], ["O", 0.9554, 0.9495, 0.7095], ["O", 0.8396, 0.1569, 0.8666], ["Hf", 0.5666, 0.845, 0.8127], ["Hf", 0.0232, 0.5753, 0.6771], ["O", 0.6779, 0.4638, 0.569], ["Hf", 0.4369, 0.3255, 0.6143], ["O", 0.1387, 0.3156, 0.96]]}, "structure_after_r2scan": {"lattice_angstrom": [[13.113, 0.0, 0.0], [0.0, 13.113, 0.0], [0.0, 0.0, 33.296]], "sites_fractional": [["In", 0.9773, 0.9851, 0.4937], ["In", 0.2524, 0.2356, 0.4803], ["In", 0.0283, 0.4954, 0.4986], ["In", 0.2458, 0.7387, 0.5085], ["In", 0.5436, 0.996, 0.4864], ["In", 0.7816, 0.1567, 0.5231], ["In", 0.5238, 0.537, 0.4826], ["In", 0.7514, 0.7182, 0.4853], ["Sb", 0.1338, 0.3785, 0.4392], ["Sb", 0.3948, 0.1137, 0.4423], ["Sb", 0.1327, 0.8724, 0.4507], ["Sb", 0.3588, 0.631, 0.4426], ["Sb", 0.638, 0.3698, 0.4537], ["Sb", 0.873, 0.1313, 0.4463], ["Sb", 0.6482, 0.8656, 0.4366], ["Sb", 0.8888, 0.6008, 0.4418], ["In", 0.0011, 0.2534, 0.3939], ["In", 0.2486, 0.9934, 0.3958], ["In", 0.0049, 0.7532, 0.3977], ["In", 0.2561, 0.5051, 0.3904], ["In", 0.5119, 0.2643, 0.3968], ["In", 0.7569, 0.008, 0.392], ["In", 0.495, 0.7476, 0.395], ["In", 0.7419, 0.4905, 0.3953], ["Sb", 0.125, 0.125, 0.3446], ["Sb", 0.375, 0.375, 0.3446], ["Sb", 0.125, 0.625, 0.3446], ["Sb", 0.375, 0.875, 0.3446], ["Sb", 0.625, 0.125, 0.3446], ["Sb", 0.875, 0.375, 0.3446], ["Sb", 0.625, 0.625, 0.3446], ["Sb", 0.875, 0.875, 0.3446], ["In", 0.0, 0.0, 0.2954], ["In", 0.25, 0.25, 0.2954], ["In", 0.0, 0.5, 0.2954], ["In", 0.25, 0.75, 0.2954], ["In", 0.5, 0.0, 0.2954], ["In", 0.75, 0.25, 0.2954], ["In", 0.5, 0.5, 0.2954], ["In", 0.75, 0.75, 0.2954], ["Sb", 0.125, 0.375, 0.2461], ["Sb", 0.375, 0.125, 0.2461], ["Sb", 0.125, 0.875, 0.2461], ["Sb", 0.375, 0.625, 0.2461], ["Sb", 0.625, 0.375, 0.2461], ["Sb", 0.875, 0.125, 0.2461], ["Sb", 0.625, 0.875, 0.2461], ["Sb", 0.875, 0.625, 0.2461], ["In", 0.0, 0.25, 0.1969], ["In", 0.25, 0.0, 0.1969], ["In", 0.0, 0.75, 0.1969], ["In", 0.25, 0.5, 0.1969], ["In", 0.5, 0.25, 0.1969], ["In", 0.75, 0.0, 0.1969], ["In", 0.5, 0.75, 0.1969], ["In", 0.75, 0.5, 0.1969], ["Sb", 0.125, 0.125, 0.1477], ["Sb", 0.375, 0.375, 0.1477], ["Sb", 0.125, 0.625, 0.1477], ["Sb", 0.375, 0.875, 0.1477], ["Sb", 0.625, 0.125, 0.1477], ["Sb", 0.875, 0.375, 0.1477], ["Sb", 0.625, 0.625, 0.1477], ["Sb", 0.875, 0.875, 0.1477], ["In", 0.0002, 0.0016, 0.098], ["In", 0.2495, 0.2536, 0.0955], ["In", 0.9972, 0.5028, 0.0994], ["In", 0.2505, 0.75, 0.0992], ["In", 0.4972, 0.0014, 0.0993], ["In", 0.7504, 0.2485, 0.0977], ["In", 0.4971, 0.4951, 0.0962], ["In", 0.7508, 0.7507, 0.0983], ["Sb", 0.1261, 0.3981, 0.0472], ["Sb", 0.3711, 0.1127, 0.0467], ["Sb", 0.1305, 0.8769, 0.0497], ["Sb", 0.3704, 0.6291, 0.0476], ["Sb", 0.6177, 0.3606, 0.0458], ["Sb", 0.8774, 0.1249, 0.0468], ["Sb", 0.6196, 0.8717, 0.0507], ["Sb", 0.8837, 0.6353, 0.0473], ["In", 0.0167, 0.2528, 0.0008], ["In", 0.2717, 0.9647, 0.994], ["In", 0.012, 0.7611, 0.9955], ["In", 0.2081, 0.5682, 0.9968], ["In", 0.5358, 0.1899, 0.9996], ["In", 0.7587, 0.9789, 0.0025], ["In", 0.4927, 0.7557, 0.999], ["In", 0.7183, 0.5301, 0.0138], ["Hf", 0.6083, 0.6097, 0.9326], ["O", 0.1708, 0.0199, 0.949], ["O", 0.0776, 0.8713, 0.9064], ["O", 0.472, 0.5501, 0.7353], ["O", 0.3627, 0.6109, 0.6329], ["Sc", 0.5291, 0.4686, 0.6787], ["Hf", 0.4455, 0.8856, 0.7148], ["O", 0.9541, 0.7101, 0.6766], ["O", 0.5592, 0.128, 0.8036], ["O", 0.5182, 0.9272, 0.5423], ["Hf", 0.149, 0.8658, 0.609], ["O", 0.0606, 0.3237, 0.7534], ["O", 0.3498, 0.9881, 0.6891], ["O", 0.0863, 0.0749, 0.8828], ["O", 0.1772, 0.2316, 0.5316], ["Hf", 0.0152, 0.65, 0.7879], ["O", 0.8594, 0.5324, 0.6877], ["O", 0.5044, 0.9708, 0.9242], ["Sc", 0.507, 0.7384, 0.5375], ["O", 0.4573, 0.5895, 0.5382], ["O", 0.3719, 0.8531, 0.9729], ["Hf", 0.1196, 0.7196, 0.8996], ["O", 0.225, 0.4725, 0.6102], ["Hf", 0.3645, 0.9058, 0.5637], ["O", 0.4836, 0.8287, 0.8582], ["O", 0.9964, 0.4827, 0.9383], ["O", 0.6868, 0.9074, 0.7918], ["O", 0.8829, 0.1264, 0.7332], ["Hf", 0.412, 0.1013, 0.7839], ["O", 0.7624, 0.2213, 0.578], ["O", 0.9218, 0.2914, 0.6909], ["O", 0.3641, 0.253, 0.7853], ["O", 0.6902, 0.0978, 0.7082], ["Hf", 0.5607, 0.1927, 0.686], ["Hf", 0.1934, 0.9555, 0.883], ["O", 0.875, 0.8552, 0.5951], ["O", 0.2816, 0.1995, 0.8993], ["O", 0.2853, 0.4437, 0.7922], ["O", 0.0202, 0.1424, 0.7898], ["O", 0.7297, 0.9036, 0.9438], ["Hf", 0.0604, 0.2124, 0.6654], ["O", 0.6634, 0.4763, 0.7203], ["O", 0.254, 0.477, 0.949], ["O", 0.2588, 0.7934, 0.8958], ["Hf", 0.807, 0.7931, 0.7884], ["Hf", 0.8262, 0.003, 0.8405], ["O", 0.5745, 0.6103, 0.6589], ["Hf", 0.7428, 0.6004, 0.8438], ["O", 0.6195, 0.5426, 0.8749], ["Hf", 0.6685, 0.3202, 0.6021], ["O", 0.4907, 0.466, 0.6101], ["Hf", 0.8029, 0.6865, 0.6801], ["O", 0.4787, 0.95, 0.7784], ["Hf", 0.2583, 0.5249, 0.6666], ["Hf", 0.9381, 0.7513, 0.5544], ["O", 0.2694, 0.083, 0.7556], ["O", 0.1463, 0.8758, 0.6729], ["Hf", 0.9813, 0.0171, 0.753], ["O", 0.8933, 0.939, 0.7905], ["O", 0.1008, 0.2878, 0.62], ["O", 0.1564, 0.574, 0.8859], ["Sc", 0.6187, 0.62, 0.7559], ["O", 0.5326, 0.3208, 0.7304], ["O", 0.8469, 0.5138, 0.8706], ["Hf", 0.1228, 0.4179, 0.9176], ["O", 0.5011, 0.4987, 0.9382], ["O", 0.4196, 0.052, 0.5838], ["O", 0.1132, 0.5314, 0.805], ["Hf", 0.1762, 0.2091, 0.7633], ["O", 0.6931, 0.017, 0.8673], ["Hf", 0.6484, 0.5588, 0.6045], ["Hf", 0.0052, 0.9937, 0.935], ["O", 0.7445, 0.6848, 0.9021], ["O", 0.9249, 0.3069, 0.8165], ["O", 0.5546, 0.3245, 0.6518], ["O", 0.586, 0.0843, 0.6408], ["O", 0.5731, 0.1503, 0.8945], ["O", 0.506, 0.735, 0.7653], ["O", 0.7685, 0.645, 0.6232], ["O", 0.3839, 0.1289, 0.843], ["Sc", 0.7289, 0.7924, 0.5982], ["O", 0.7377, 0.8174, 0.6606], ["Hf", 0.3856, 0.386, 0.7481], ["O", 0.1282, 0.6825, 0.9625], ["Hf", 0.5723, 0.0533, 0.5795], ["O", 0.9308, 0.8822, 0.9674], ["O", 0.5992, 0.9246, 0.7195], ["O", 0.2172, 0.8566, 0.5524], ["O", 0.3477, 0.3833, 0.5636], ["O", 0.4223, 0.1907, 0.6598], ["O", 0.1145, 0.9254, 0.7515], ["Hf", 0.2029, 0.0022, 0.7068], ["Hf", 0.8241, 0.1491, 0.6785], ["Hf", 0.3273, 0.0924, 0.6327], ["O", 0.657, 0.0958, 0.9767], ["O", 0.431, 0.1862, 0.955], ["O", 0.5157, 0.8667, 0.6577], ["Hf", 0.2487, 0.5455, 0.836], ["O", 0.795, 0.0236, 0.6455], ["O", 0.6156, 0.6398, 0.9925], ["O", 0.5418, 0.2378, 0.5823], ["Hf", 0.3611, 0.533, 0.5782], ["O", 0.6557, 0.9313, 0.5994], ["O", 0.5074, 0.7303, 0.9344], ["Hf", 0.4085, 0.8426, 0.9109], ["Hf", 0.8761, 0.5639, 0.9225], ["O", 0.1887, 0.1057, 0.6595], ["O", 0.7365, 0.7026, 0.7353], ["O", 0.3785, 0.4216, 0.6835], ["O", 0.9933, 0.5221, 0.6184], ["O", 0.7297, 0.2619, 0.6628], ["Hf", 0.6569, 0.9524, 0.6631], ["O", 0.4118, 0.7814, 0.5895], ["O", 0.0981, 0.7326, 0.8334], ["O", 0.3188, 0.8284, 0.7516], ["Hf", 0.9083, 0.0032, 0.6023], ["Hf", 0.0069, 0.206, 0.8468], ["Hf", 0.0361, 0.8119, 0.7101], ["Hf", 0.3072, 0.2712, 0.8455], ["O", 0.404, 0.74, 0.6944], ["O", 0.294, 0.6729, 0.8027], ["O", 0.2803, 0.9476, 0.6141], ["O", 0.3946, 0.5352, 0.8656], ["O", 0.2452, 0.4017, 0.8739], ["O", 0.1066, 0.444, 0.549], ["O", 0.3332, 0.9825, 0.9018], ["O", 0.9334, 0.7649, 0.7553], ["Hf", 0.1453, 0.4562, 0.7506], ["O", 0.7032, 0.4473, 0.6422], ["O", 0.7777, 0.3275, 0.7478], ["O", 0.5011, 0.113, 0.7326], ["O", 0.7494, 0.1025, 0.7985], ["Hf", 0.4216, 0.1137, 0.9041], ["Sc", 0.6597, 0.1694, 0.8428], ["O", 0.0661, 0.7414, 0.5921], ["O", 0.1716, 0.2345, 0.8225], ["Hf", 0.4762, 0.7232, 0.6398], ["O", 0.0531, 0.9707, 0.5984], ["O", 0.7477, 0.5251, 0.9518], ["Hf", 0.6356, 0.0398, 0.7621], ["O", 0.213, 0.9317, 0.8264], ["O", 0.1272, 0.4501, 0.6876], ["O", 0.6681, 0.7153, 0.8109], ["Hf", 0.3756, 0.4495, 0.9136], ["Hf", 0.639, 0.0244, 0.9228], ["O", 0.0671, 0.2914, 0.891], ["O", 0.602, 0.6744, 0.4957], ["O", 0.6426, 0.3248, 0.8299], ["O", 0.9471, 0.837, 0.5086], ["O", 0.8174, 0.8355, 0.8503], ["O", 0.0046, 0.1352, 0.9582], ["Hf", 0.1937, 0.3293, 0.5757], ["O", 0.8924, 0.9648, 0.897], ["O", 0.6726, 0.5155, 0.7983], ["O", 0.891, 0.0479, 0.5456], ["Hf", 0.8355, 0.8208, 0.91], ["O", 0.4922, 0.424, 0.7942], ["O", 0.0933, 0.1225, 0.7205], ["O", 0.2429, 0.6212, 0.5532], ["Hf", 0.7846, 0.4021, 0.6903], ["O", 0.4406, 0.3369, 0.8774], ["O", 0.9479, 0.7059, 0.9175], ["O", 0.0103, 0.6194, 0.5371], ["O", 0.2987, 0.2259, 0.6042], ["O", 0.8676, 0.6571, 0.8117], ["Hf", 0.9214, 0.263, 0.7612], ["O", 0.0199, 0.5507, 0.7399], ["O", 0.1204, 0.7276, 0.7519], ["O", 0.5918, 0.7057, 0.5901], ["Hf", 0.1072, 0.581, 0.5868], ["Hf", 0.3684, 0.6658, 0.7467], ["O", 0.3873, 0.813, 0.5118], ["O", 0.2629, 0.5606, 0.7273], ["Hf", 0.5388, 0.4303, 0.849], ["Sc", 0.1464, 0.1788, 0.927], ["O", 0.1457, 0.6288, 0.6518], ["O", 0.955, 0.1271, 0.642], ["O", 0.243, 0.3249, 0.7332], ["Hf", 0.6401, 0.3785, 0.7696], ["O", 0.6369, 0.0883, 0.5251], ["O", 0.7871, 0.721, 0.5463], ["Hf", 0.2044, 0.8104, 0.7918], ["O", 0.9515, 0.9358, 0.7044], ["O", 0.8809, 0.1349, 0.8604], ["Hf", 0.5553, 0.8309, 0.8078], ["Hf", 0.017, 0.5567, 0.6743], ["O", 0.6724, 0.4428, 0.5669], ["Hf", 0.4317, 0.3097, 0.6121], ["O", 0.1377, 0.3067, 0.9612]]}, "definitions": "The barrier for holes is the channel's valence edge less the insulator's, and that for electrons is the insulator's conduction edge less the channel's. By our own rule, the glass's valence edge passes over one filled level for every 20 anions, which in oxides usually puts it 0.2 to 0.7 eV under the highest, and with nitrogen can put it further. Its conduction edge passes over up to as many empty levels that are spread over fewer than ten atoms.", "notes_on_the_results": {"caveats": ["The channel has next to no gap in this calculation, and any that the real one has would lower the barrier for electrons."]}, "run_times": ["r²SCAN and HSE06 on the channel's crystal in our DFT code (8 atoms): 59 s on 16 vCPUs (AMD EPYC).", "melt, quench and vibrations of the glass with PET-MAD, 6 runs (106 atoms): 2,211 to 2,326 s each on 4 vCPUs (AMD EPYC).", "r²SCAN relaxation of the glass in our DFT code, 6 runs (106 atoms): 157 to 809 s each on 16 vCPUs (AMD EPYC, Intel Xeon).", "levels of the glass in our DFT code, once with HSE06 and twice with dielectric-dependent PBE0, 6 runs (106 atoms): 526 to 819 s each on 16 vCPUs (AMD EPYC, Intel Xeon).", "melt and quench of the insulator on the channel with PET-MAD, 10 runs (277 atoms): 789 to 1,779 s each on 16 vCPUs (AMD EPYC, Intel Xeon).", "r²SCAN relaxation of the stack in our DFT code, 10 runs (277 atoms): 700 to 1,486 s each on 16 vCPUs (AMD EPYC, Intel Xeon)."]}